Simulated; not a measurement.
{"material": "amorphous SiO₂/largely crystalline HfO₂ with an oxide layer of 75% Sr and 25% La", "family": "dipole layers between amorphous silica and largely crystalline hafnia", "design": {"dopant": "La", "codopant": "Sr", "share": 75}, "added_cations_1e14_per_cm2": {"La": 1.81, "Sr": 5.44}, "method": "Learned potentials made this structure. NEP89 quenched the two films, and PET-MAD relaxed them, and then, with every mass set to 25 u, melted the middle of the stack at 5000 K, held it at 3200 K for 4.5 ps, cooled it to 1400 K in 9 ps and then to 100 K, and relaxed it. r²SCAN at 500 eV (PAW, Γ point, dipole correction) then relaxed it for up to 12 steps, towards 0.12 eV/Å. Atoms tagged 0 stayed where the potentials put them, and those tagged 2 moved as one body. The undoped stacks' and crystalline oxides' values were calculated beforehand in the DFT code, with the same PAW files. A threshold shift is the vacuum step of a blank, which is the same stack with a layer of HfO₂, less this stack's.", "check_against_measurements": "This method missed its check: for six elements, differences between mean shifts were 0.32 V off, where 0.25 was allowed and predicting no change gives 0.44. That supports a large change's direction, and not its size. The other quantities are unchecked. Measured with Sr alone, in other stacks: the most negative of five caps of unknown dose (Kirsch et al., Applied Physics Letters, 2008), whose shifts were 0.25 to 0.6 V in size (Sivasubramani et al., VLSI Symposium 2007).", "limits": "There is no silicon channel, gate metal or fixed charge, and the layer was put at the interface by hand. The potentials have no explicit long-range electrostatics. PET-MAD's energies favour large dipoles more than r²SCAN's do, so it probably exaggerates differences between layers. The slab's free faces can set its gap. The melt's height is fixed by an assumed volume for each oxide, which the added thickness mostly repeats.", "note": "This is one small glass. Its step scatters from glass to glass by 0.6 to 1.2 V, depending on the layer, so only the mean of many is a prediction. A state's shares are as the DFT code divides it among the atoms, and another division would give other shares.", "zero_of_the_shifts": "The blank only adds HfO₂ to HfO₂, which should shift nothing, yet its vacuum step lies 0.26 ± 0.05 V from that of the stack with no layer, for an unknown cause. So the zero of these shifts is unsure by about that much, and those from the blank were mostly more negative than the measured ones.", "threshold_shift_of_all_cells_V": {"mean": -1.017, "standard_error": 0.077, "cells": 128, "mean_from_the_stack_with_no_layer": -0.752}, "r2SCAN": {"vacuum_step_hafnia_less_silica_eV": -0.763, "slab_gap_eV": 4.149, "highest_filled_state_shares": {"O": 0.94, "Si": 0.02, "Hf": 0.02, "Sr": 0.02, "La": 0.0}, "lowest_empty_state_shares": {"O": 0.63, "Si": 0.14, "Hf": 0.03, "Sr": 0.08, "La": 0.12}, "threshold_shift_V": -1.099, "largest_force_left_eV_per_angstrom": 0.259, "dopants": {"La": {"effective_coordination_number": 4.71, "oxygen_bond_angstrom": 2.374, "share_of_its_oxygens_on_Si": 0.3, "share_of_its_oxygens_on_Hf": 0.6}, "Sr": {"effective_coordination_number": 5.18, "oxygen_bond_angstrom": 2.509, "share_of_its_oxygens_on_Si": 0.54, "share_of_its_oxygens_on_Hf": 0.5}}, "Si_O_Si_bridges": 43, "oxygens_on_one_Si": 10, "O_O_bonds": 0}, "structure_from_the_learned_potentials": {"cell_angstrom": [10.5, 10.5, 29.0], "elements": "O O O O Si O Si O O O O O Si O O Si Si Si O Si Si O O O Si O Si O O Si O O O Si O O O O O Si Si O O Si O O O O O Si Si O O O O O O Si Si O Si O O O Si Si O O Si O O Si O Hf Hf O O O O O O O O O O O O Hf O O Hf Hf O O O Hf Hf O O Hf O Hf Hf O Hf Hf Hf Hf O O Hf O Hf O O O O O O O O O O Hf O O O O Hf Hf Hf Hf O O O O Hf O Hf O O Hf O O Sr O La Sr O Sr O Sr O O O Sr O La O O Sr", "tags": "01001111001000010100011011110001001000001110110010001011111100011010110121211222221112211222122211121112112111222212111121112122211212222221211111111111111111111", "positions_angstrom": [[7.958, 3.794, 7.553], [6.237, 8.565, 9.868], [5.118, 6.359, 5.253], [9.864, 5.05, 6.002], [2.937, 9.604, 9.475], [1.37, 2.915, 10.02], [4.337, 3.801, 10.09], [8.657, 9.192, 11.91], [9.252, 0.925, 7.705], [0.346, 1.408, 5.572], [9.383, 1.052, 12.251], [6.62, 9.999, 7.567], [1.799, 3.466, 8.516], [5.679, 4.941, 7.342], [5.818, 0.955, 5.394], [1.317, 8.107, 11.233], [1.825, 1.175, 6.249], [7.268, 9.392, 12.781], [1.164, 7.209, 6.46], [4.845, 2.131, 5.945], [5.746, 4.946, 5.709], [5.939, 3.807, 9.592], [7.717, 2.927, 11.67], [1.703, 10.051, 6.255], [2.348, 1.878, 10.907], [6.795, 0.46, 12.369], [9.705, 6.337, 12.108], [9.731, 4.707, 12.102], [5.318, 7.782, 7.583], [0.31, 5.913, 7.034], [3.46, 8.271, 5.908], [3.927, 2.348, 10.75], [8.858, 8.914, 8.734], [5.643, 9.071, 8.516], [2.855, 8.537, 10.824], [2.117, 8.838, 8.333], [7.311, 4.863, 5.244], [4.976, 3.59, 5.193], [1.847, 2.175, 7.537], [2.095, 8.552, 6.735], [9.558, 7.562, 9.315], [0.705, 9.343, 12.16], [7.85, 0.84, 9.971], [9.296, 1.217, 6.075], [0.921, 6.708, 11.971], [3.353, 3.941, 8.793], [4.357, 10.012, 8.834], [9.771, 6.56, 8.059], [6.082, 8.384, 12.621], [6.4, 3.652, 8.026], [5.002, 7.804, 5.983], [8.697, 2.614, 5.499], [0.502, 8.004, 9.872], [8.28, 0.032, 5.526], [10.215, 0.041, 10.043], [2.072, 1.767, 12.476], [4.096, 4.936, 11.194], [8.935, 0.036, 9.014], [7.892, 1.362, 11.53], [7.7, 9.482, 14.395], [6.719, 10.214, 5.93], [3.318, 1.574, 5.671], [5.481, 2.404, 7.455], [1.75, 3.457, 14.74], [9.926, 10.179, 11.583], [8.514, 4.124, 6.057], [2.333, 0.424, 10.155], [6.064, 8.851, 5.305], [8.284, 4.073, 12.713], [8.957, 6.789, 10.65], [1.253, 4.799, 7.766], [6.479, 9.481, 15.561], [6.274, 2.426, 21.983], [9.002, 9.282, 19.646], [7.739, 2.423, 23.376], [9.896, 0.654, 20.056], [10.285, 4.14, 20.216], [1.021, 5.926, 21.987], [1.022, 9.43, 21.983], [1.024, 2.429, 21.993], [8.997, 9.439, 21.786], [3.785, 7.68, 23.742], [7.406, 2.046, 18.634], [7.874, 4.375, 19.471], [1.038, 7.701, 16.148], [6.591, 4.171, 23.805], [3.748, 9.44, 21.787], [0.905, 0.631, 17.894], [4.837, 2.452, 18.118], [3.784, 4.178, 23.753], [5.161, 7.674, 22.277], [7.744, 5.923, 23.375], [5.37, 5.953, 18.273], [1.346, 7.679, 23.795], [9.0, 2.427, 21.794], [5.155, 0.676, 22.275], [6.245, 4.025, 18.362], [4.848, 0.662, 20.114], [6.651, 8.083, 16.427], [10.405, 0.679, 22.278], [2.268, 0.899, 19.515], [6.161, 7.864, 18.471], [3.389, 9.47, 19.611], [6.597, 7.674, 23.801], [3.625, 5.956, 19.517], [5.939, 0.676, 18.316], [7.744, 9.428, 23.372], [3.543, 2.521, 19.707], [10.227, 2.371, 17.988], [2.418, 7.675, 19.846], [2.494, 5.926, 23.372], [6.271, 9.425, 21.987], [2.492, 2.427, 23.381], [9.031, 4.178, 23.749], [2.354, 10.072, 14.448], [1.34, 0.676, 23.805], [3.24, 6.429, 14.165], [2.723, 6.411, 17.724], [10.33, 5.966, 18.031], [4.949, 4.15, 20.173], [9.031, 0.675, 23.751], [7.91, 7.354, 19.229], [2.56, 4.175, 19.269], [9.24, 5.853, 19.657], [6.588, 0.676, 23.801], [10.263, 7.692, 20.134], [3.782, 0.679, 23.749], [1.343, 4.18, 23.807], [10.409, 7.679, 22.274], [9.117, 2.572, 19.634], [1.048, 7.629, 18.145], [10.408, 4.176, 22.281], [7.155, 9.74, 19.089], [8.998, 5.929, 21.79], [9.036, 7.68, 23.743], [3.751, 5.924, 21.789], [2.492, 9.431, 23.371], [3.748, 2.431, 21.795], [5.156, 4.172, 22.28], [2.162, 9.418, 17.942], [6.272, 5.922, 21.99], [1.669, 1.422, 14.868], [4.94, 7.768, 20.117], [7.025, 4.195, 16.63], [1.433, 4.262, 17.086], [8.54, 3.584, 14.2], [3.265, 8.077, 15.721], [7.508, 5.902, 15.007], [10.097, 9.398, 17.995], [8.418, 2.169, 16.045], [0.008, 0.757, 15.692], [6.062, 6.538, 11.044], [6.75, 0.318, 16.455], [2.231, 1.615, 16.77], [9.309, 7.0, 13.491], [10.275, 8.963, 14.726], [5.041, 9.566, 14.892], [2.382, 4.839, 13.046], [4.764, 9.41, 18.057], [7.234, 5.282, 12.683], [4.148, 10.119, 12.746]]}, "structure_after_r2SCAN": {"cell_angstrom": [10.5, 10.5, 29.0], "elements": "O O O O Si O Si O O O O O Si O O Si Si Si O Si Si O O O Si O Si O O Si O O O Si O O O O O Si Si O O Si O O O O O Si Si O O O O O O Si Si O Si O O O Si Si O O Si O O Si O Hf Hf O O O O O O O O O O O O Hf O O Hf Hf O O O Hf Hf O O Hf O Hf Hf O Hf Hf Hf Hf O O Hf O Hf O O O O O O O O O O Hf O O O O Hf Hf Hf Hf O O O O Hf O Hf O O Hf O O Sr O La Sr O Sr O Sr O O O Sr O La O O Sr", "tags": "01001111001000010100011011110001001000001110110010001011111100011010110121211222221112211222122211121112112111222212111121112122211212222221211111111111111111111", "positions_angstrom": [[7.958, 3.794, 7.553], [6.175, 8.585, 9.909], [5.118, 6.359, 5.253], [9.864, 5.05, 6.002], [2.939, 9.63, 9.462], [1.342, 2.916, 9.989], [4.338, 3.844, 10.079], [8.899, 9.127, 11.757], [9.252, 0.925, 7.705], [0.346, 1.408, 5.572], [9.459, 1.011, 12.202], [6.62, 9.999, 7.567], [1.799, 3.466, 8.516], [5.679, 4.941, 7.342], [5.818, 0.955, 5.394], [1.385, 8.073, 11.186], [1.825, 1.175, 6.249], [7.586, 9.238, 12.73], [1.164, 7.209, 6.46], [4.845, 2.131, 5.945], [5.746, 4.946, 5.709], [5.943, 3.779, 9.587], [7.677, 2.798, 11.696], [1.703, 10.051, 6.255], [2.3, 1.916, 10.932], [6.926, 0.225, 12.304], [9.802, 6.255, 12.011], [9.697, 4.648, 11.887], [5.318, 7.782, 7.583], [0.31, 5.913, 7.034], [3.46, 8.271, 5.908], [3.844, 2.505, 10.887], [8.858, 8.914, 8.734], [5.643, 9.071, 8.516], [2.9, 8.485, 10.72], [2.117, 8.838, 8.333], [7.311, 4.863, 5.244], [4.976, 3.59, 5.193], [1.847, 2.175, 7.537], [2.095, 8.552, 6.735], [9.577, 7.573, 9.304], [0.88, 9.351, 12.115], [7.902, 0.799, 9.949], [9.296, 1.217, 6.075], [1.01, 6.632, 11.851], [3.36, 3.929, 8.78], [4.357, 10.012, 8.834], [9.771, 6.56, 8.059], [6.559, 8.056, 12.671], [6.4, 3.652, 8.026], [5.002, 7.804, 5.983], [8.697, 2.614, 5.499], [0.505, 8.032, 9.865], [8.28, 0.032, 5.526], [10.331, 0.074, 9.964], [1.836, 1.763, 12.438], [4.208, 5.101, 11.062], [8.995, 0.03, 9.014], [7.942, 1.252, 11.524], [8.11, 9.486, 14.293], [6.719, 10.214, 5.93], [3.318, 1.574, 5.671], [5.481, 2.404, 7.455], [2.364, 3.671, 14.57], [10.106, 10.2, 11.516], [8.514, 4.124, 6.057], [2.405, 0.462, 10.166], [6.064, 8.851, 5.305], [8.329, 3.999, 12.624], [8.986, 6.748, 10.596], [1.253, 4.799, 7.766], [6.9, 9.565, 15.448], [6.666, 2.554, 21.809], [9.41, 9.412, 19.464], [8.13, 2.552, 23.202], [10.298, 0.779, 19.883], [10.684, 4.262, 20.044], [1.412, 6.055, 21.812], [1.413, 9.559, 21.809], [1.415, 2.558, 21.819], [9.388, 9.568, 21.611], [4.177, 7.808, 23.568], [7.795, 2.169, 18.48], [8.287, 4.503, 19.267], [1.435, 7.797, 16.002], [6.983, 4.3, 23.631], [4.14, 9.569, 21.612], [1.303, 0.777, 17.689], [5.227, 2.555, 17.948], [4.175, 4.306, 23.578], [5.553, 7.803, 22.102], [8.135, 6.052, 23.2], [5.776, 6.079, 18.13], [1.738, 7.807, 23.621], [9.391, 2.556, 21.62], [5.547, 0.805, 22.101], [6.632, 4.131, 18.2], [5.241, 0.783, 19.948], [7.032, 8.174, 16.318], [10.797, 0.808, 22.104], [2.671, 1.027, 19.328], [6.573, 7.981, 18.346], [3.779, 9.601, 19.453], [6.988, 7.803, 23.627], [4.032, 6.08, 19.345], [6.342, 0.794, 18.172], [8.135, 9.556, 23.198], [3.94, 2.642, 19.536], [10.611, 2.5, 17.816], [2.816, 7.803, 19.677], [2.885, 6.055, 23.198], [6.662, 9.554, 21.812], [2.884, 2.556, 23.206], [9.423, 4.307, 23.575], [2.782, 10.255, 14.345], [1.731, 0.805, 23.63], [3.601, 7.239, 13.662], [3.124, 6.528, 17.562], [10.735, 6.072, 17.873], [5.346, 4.27, 20.002], [9.422, 0.804, 23.576], [8.33, 7.484, 19.062], [2.964, 4.297, 19.109], [9.639, 5.972, 19.493], [6.98, 0.805, 23.627], [10.674, 7.824, 19.951], [4.173, 0.808, 23.574], [1.734, 4.309, 23.633], [10.8, 7.808, 22.099], [9.516, 2.699, 19.467], [1.432, 7.729, 17.998], [10.799, 4.304, 22.107], [7.542, 9.858, 18.961], [9.39, 6.058, 21.615], [9.427, 7.809, 23.568], [4.142, 6.052, 21.615], [2.884, 9.559, 23.196], [4.14, 2.56, 21.62], [5.547, 4.301, 22.106], [2.545, 9.542, 17.774], [6.664, 6.051, 21.816], [2.033, 1.57, 14.615], [5.329, 7.901, 19.958], [7.345, 4.306, 16.459], [1.817, 4.345, 16.952], [8.777, 3.587, 14.08], [3.647, 8.449, 15.727], [7.637, 6.032, 14.815], [10.475, 9.526, 17.795], [8.796, 2.26, 15.926], [0.394, 0.882, 15.486], [6.326, 6.423, 10.861], [7.18, 0.397, 16.331], [2.584, 1.783, 16.586], [9.476, 6.943, 13.398], [10.602, 9.031, 14.652], [5.487, 9.652, 14.741], [2.866, 5.258, 13.058], [5.146, 9.528, 17.888], [7.213, 5.148, 12.64], [4.471, 9.438, 12.59]]}, "run_times": ["melt and quench of 2 cells with the learned potential PET-MAD, 64 runs (161 atoms): 2,054 to 5,359 s each on 4 vCPUs (AMD EPYC, Intel Xeon).", "r²SCAN relaxation, 128 runs (161 atoms): 134 to 1,491 s each on 16 vCPUs (AMD EPYC, Intel Xeon).", "HSE06 single point, 4 runs (161 atoms): 350 to 534 s each on 16 vCPUs (AMD EPYC)."]}